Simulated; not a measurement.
{"formula": "MnSb2F8", "space_group": "C2/m", "property": "one free layer's structure and bands, and the energy to peel it off the crystal", "method": {"name": "r²SCAN+U+rVV10 (U = 1.7 eV on Mn), with HSE06 for the gap that is marked so", "program": "dft", "known_error": "Layers with moments or a Hubbard U are all but untested against measurement, and in our tests of r²SCAN+rVV10 on others its exfoliation energies lay within the wide scatter of measurements for three crystals and 35% under the one measurement for a fourth, the gaps of 11 monolayers were on average a fifth narrower than tunnelling spectra give on a substrate (which itself narrows them), and the ionisation energies of three dichalcogenides were within 0.15 eV of the usual values on a substrate, so that with the narrow gaps their affinities came out 0.4 to 0.6 eV too large, while wide-gap BN's ionisation energy was 1.5 eV too small. Those tests were all without HSE06."}, "notes": ["Energies are for each Å² that the layer has in the crystal.", "The gap is called direct or indirect in the zone of the layer's magnetic cell.", "Here k is in the reciprocal vectors of the layer's cell.", "The layer's gap and levels depend on the Hubbard U, and on the program: in our tests on three such layers, two programs' gaps differed by 0.03 to 0.5 eV.", "The layer's other figures leave out spin–orbit coupling.", "The free layer keeps the order of spins that it has within the crystal, and no other was tried.", "The shortest contact between the crystal's layers is F–F.", "The layer was relaxed with about 14 Å of vacuum between its images, keeping its symmetry, and wasn't tested for distortions or unstable vibrations. Its cell is converged to about 0.3% by its stress, with any steps made between relaxations in fixed cells.", "The space group and the ground state are the bulk crystal's, as are the sizes of the errors in the later notes, though their warnings about the method hold for the layer too.", "The remaining notes are on the crystal's structure and ground state.", "In our tests on five chlorides and bromides, the gap in r²SCAN with a U was up to 1.5 eV too narrow. We have tested no fluoride, whose gap may be several eV too narrow.", "r²SCAN+U+rVV10 can choose the wrong magnetic order, or give one to a crystal that really has none."], "caution": "Some of these results are doubtful; see the notes after them.", "values": {"exfoliation_energy_meV_per_Å2": 23.4, "exfoliation_energy_meV_per_atom": 70, "exfoliation_energy_without_relaxing_the_layer_meV_per_Å2": 29.4, "layer_band_gap_eV": 4.42, "layer_gap_is_direct": null, "layer_least_direct_gap_eV": 4.44, "layer_least_direct_gap_at": "Γ", "layer_band_gap_hse06_eV": 5.25, "layer_band_gap_with_spin_orbit_eV": 4.36, "layer_ionisation_energy_eV": 5.82, "layer_electron_affinity_eV": 1.4, "layer_magnetic_order": "antiferromagnetic", "layer_thickness_between_outermost_nuclei_Å": 3.09, "layer_strain_when_freed_percent": {"least": -6.3, "greatest": 0.3}, "layer_spacing_in_the_crystal_Å": 4.89, "shortest_contact_between_layers_Å": 2.83}, "structure": {"free_layer": {"layer_group_in_its_standard_setting": "p-1", "cell": {"a": 5.794, "b": 11.14, "gamma": 106.42}, "columns": ["element", "x", "y", "height_Å", "moment_within_its_sphere_μB"], "atoms": [["Mn", 0.0, 0.0, 0.0, 4.25], ["Mn", 0.5, 0.5, 0.0, -4.25], ["Sb", 0.1012, 0.6985, -1.545, 0.0], ["Sb", 0.6012, 0.1985, -1.545, 0.0], ["Sb", 0.3988, 0.8015, 1.545, 0.0], ["Sb", 0.8988, 0.3015, 1.545, 0.0], ["F", 0.2841, 0.0683, -1.458, 0.02], ["F", 0.7841, 0.5683, -1.458, -0.02], ["F", 0.2706, 0.5605, -1.286, -0.02], ["F", 0.7706, 0.0605, -1.286, 0.02], ["F", 0.426, 0.3273, -0.98, -0.02], ["F", 0.926, 0.8273, -0.98, 0.02], ["F", 0.4229, 0.828, -0.438, 0.0], ["F", 0.9228, 0.328, -0.438, 0.0], ["F", 0.0771, 0.672, 0.438, 0.0], ["F", 0.5772, 0.172, 0.438, 0.0], ["F", 0.074, 0.1727, 0.98, 0.02], ["F", 0.574, 0.6727, 0.98, -0.02], ["F", 0.2294, 0.9395, 1.286, 0.02], ["F", 0.7294, 0.4395, 1.286, -0.02], ["F", 0.2159, 0.4317, 1.458, -0.02], ["F", 0.7159, 0.9317, 1.458, 0.02]], "relaxed_in": "r²SCAN+U+rVV10 (U = 1.7 eV on Mn)"}, "bulk_crystal": {"cell": {"a": 9.373, "b": 7.026, "c": 5.111, "beta": 107.07}, "sites": [["Mn", "2a", 0, 0, 0], ["Sb", "4i", 0.3379, 0, 0.6839], ["F", "4i", 0.133, 0, 0.7199], ["F", "4i", 0.3907, 0, 0.0896], ["F", "8j", 0.1479, 0.2032, 0.2343]], "relaxed_in": "r²SCAN+U+rVV10 (U = 1.7 eV on Mn)", "starting_structure": "a calculated one from the Alexandria database"}}, "ground_state": {"method": "r²SCAN+U+rVV10", "program": "dft", "energy_above_hull_meV_per_atom": 12, "magnetic_order": "antiferromagnetic"}, "notes_on_the_results": {"notes": ["The layer's gap comes out indirect, with its valence top at k = (0.5, −0.5) and its conduction bottom at Γ, but by under 0.1 eV, too little for the method to settle.", "In HSE06, by the DFT code, at the same positions and without spin–orbit coupling, the layer's gap is 5.25 eV. The crystal's gap in HSE06 is 5.16 eV.", "In the DFT code's r²SCAN+U+rVV10, the layer's gap is 4.36 eV with spin–orbit coupling and 4.41 eV without. The run with the coupling was started with the spins along the layer's normal.", "The lowest empty level lies so near the vacuum's that it may be a diffuse state, which spreads out from the layer's faces. Its depth, and so the gap and the affinity, can depend much on the functional.", "The cell given is the layer's magnetic one, with 2 times the area of its chemical cell."]}, "run_times": {"this_property": ["r²SCAN+U+rVV10 single point, 10 runs (22 atoms, spin-polarised): from 10 s to 13 s (both of those: 48 k-points) on 16 vCPUs (AMD EPYC), summing to 1.9 min.", "r²SCAN+U+rVV10 relaxation in a fixed cell, 11 runs (22 atoms, 8 k-points, spin-polarised, cell with vacuum): from 18 s (5 steps) to 37 s (8 steps) on 16 vCPUs (AMD EPYC), summing to 4.2 min.", "r²SCAN+U+rVV10 single point with band energies, 5 runs (22 atoms, 8 k-points, spin-polarised, cell with vacuum): from 19 s (bands at 12 k-points) to 44 s (bands at 33 k-points) on 16 vCPUs, summing to 3.0 min.", "HSE06 single point with band energies (22 atoms, 6 k-points, bands at 4 k-points, spin-polarised, cell with vacuum): 45 s on 32 vCPUs (AMD EPYC).", "HSE06 single point with band energies (22 atoms, 18 k-points, bands at 5 k-points, spin-polarised): 33 s on 16 vCPUs (AMD EPYC).", "r²SCAN+U+rVV10+SOC single point with band energies (22 atoms, 8 k-points, bands at 12 k-points, cell with vacuum): 68 s on 16 vCPUs (AMD EPYC).", "Together these used 3.3 vCPU-hours."]}}